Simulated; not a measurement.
{"step": "BCl3* → BCl2* + Cl*", "face": "Ru(0001)", "about": "Part of a network of reactions for the thermal atomic layer deposition of Ru on itself. The slab was cut from the crystal at rev-vdW-DF2's lattice (a = 2.711, c = 4.276 Å), and is 6.4 Å thick, with its lowest 50% of atoms held. In rev-vdW-DF2's tests of this slab with Cl, CO and an adatom, a finer k-mesh than the energies' moved an energy of adsorption by up to 0.01 eV (0.5%), a wider cell (where the site was the same) by 0.01 eV (0.6%), and more held layers by 0.07 eV (3.3%), where the percentages are of those energies' mean size.", "method": "Plane-wave PAW DFT in our DFT code. rev-vdW-DF2 made the structures and vibrations, from starts that learned potentials proposed, and r²SCAN+rVV10, optB88-vdW and RPBE are single points on those structures. optB88-vdW is close kin to rev-vdW-DF2, so their agreement shows little, and RPBE has no dispersion, so it binds large fragments too weakly. A star marks what is adsorbed. Each fragment is alone in its cell on a clean face, where a film that grows is crowded and rough. Energies are electronic, with no zero-point energy unless they say so. The slab is Ru64, with its lowest 32 atoms held, in a cell of 1.02 nm² by 22.5 Å, with a dipole correction. Its k-mesh is 2×2 shifted for structures and 3×3 shifted for energies, which are extrapolated from a Gaussian smearing of 0.2 eV. Each energy had a search for lower electronic states. rev-vdW-DF2's also tested for a magnet, and the other methods have spin only where it found one. Wavenumbers are with the slab held still, so by the reduced mass the stretch of a bond to one of its atoms is too low, by up to about half where that atom is much the lighter. Reactants and products are each at their lowest found, and apart, from runs that aren't among those timed here. Free molecules and solids were relaxed in rev-vdW-DF2 too, in cells and meshes of their own, and each method has one cutoff for them and the slab. Atoms count as bonded within 1.22 times the sum of their covalent radii plus 0.1 Å, and hollows of different stacking aren't told apart.", "search": "The learned potential PET-MAD began 18 scans and 40 guesses with the bonds half made, and refined the lowest, which it also tried at 24 other places. Another learned potential climbed from 32 copies of the lowest tops. DFT tried 2 of the lowest paths, and a lower one may exist. Moves between sites and conformers are taken to be faster than the step. One calculator jumped between all these structures, which is the likely cause of any warning on its trajectory's energy.", "known_errors": ["Against 15 barriers of small molecules on Ru, Rh, Ir and NiAl, derived from measurements (three are those of functionals that match molecular beams, one of them RPBE), the mean absolute error was 0.41 eV (46% of the mean size) in rev-vdW-DF2, 0.50 (55%) in r²SCAN+rVV10, 0.35 (39%) in optB88-vdW and 0.16 (18%) in RPBE. On average rev-vdW-DF2 put the 7 from the gas 0.56 eV (77%) too low, the 5 splittings on the surface 0.29 eV (31%) too low and the 3 recombinations 0.28 eV (22%) too high. In rev-vdW-DF2, 29 differences between them of over 0.2 eV (0.87 on average) were 58% off, and 86% had the right sign. So rev-vdW-DF2 missed our pass mark (0.2 eV and 25%, with differences under 50% off and 85% right in sign). RPBE met it. Trends between faces are barely tested. No measured case had a halogen, a precursor or a large ligand, or was on Mo or a silicide.", "A random 162 steps were searched again on PET-MAD alone, about three times as hard and from another seed. In rev-vdW-DF2 its top was over 0.1 eV lower (about 14% of a typical barrier) in 24, and that much higher in 11. Only 10 of the lower ones were converged saddles that lead to the products, and those were at most 0.5 eV lower.", "As a test of the program alone, VASP made r²SCAN+rVV10 single points on the same structures for 1099 steps of smaller fragments without spin. Its barriers differed from our DFT code's by a mean 0.004 eV (0.6% of their mean size), and by at most 0.03."], "outcome": "The top is a saddle that was converged on DFT's forces, with a negative curvature along its mode. DFT relaxations from its two sides gave the structures before and after it. Those could stop at 0.05 eV/Å, so either may be a shelf and no true minimum.", "top_above_the_reactants_eV": {"rev-vdW-DF2": 0.03, "r²SCAN+rVV10": 0.02, "optB88-vdW": 0.03, "RPBE": 0.04, "range": "0.02 eV, of values near zero (0.01 eV without RPBE)"}, "top_above_the_free_molecule_eV": {"rev-vdW-DF2": -1.63, "r²SCAN+rVV10": -2.01, "optB88-vdW": -1.52, "RPBE": -0.26, "range": "1.75 eV, 129% of their mean size (0.49 eV without RPBE)", "signs": "agree"}, "reaction_energy_eV": {"rev-vdW-DF2": -0.96, "r²SCAN+rVV10": -1.03, "optB88-vdW": -0.93, "RPBE": -0.89, "range": "0.14 eV, 15% of their mean size (0.10 eV without RPBE)", "signs": "agree"}, "rates": {"about": "By transition-state theory, at kT/h over the highest in free energy of the top and the two sides, with no tunnelling, diffusion or count of equivalent paths. Where two fragments meet, a constant is per site, and is to be multiplied by both coverages. The adsorbate's atoms vibrate harmonically on a rigid slab, with imaginary modes and those under 50 cm⁻¹ raised to that, which understates the entropy of what is loosely bound.", "°C": [200, 300, 400], "forward": {"rev-vdW-DF2_zero_point_change_to_the_top_eV": -0.02, "rev-vdW-DF2_prefactor_over_the_top_at_300_°C_per_s": "3.3e+12", "log10_rate_constant_per_s": {"rev-vdW-DF2": [12.4, 12.4, 12.5], "r²SCAN+rVV10": [12.4, 12.5, 12.5], "optB88-vdW": [12.4, 12.4, 12.5], "RPBE": [12.2, 12.3, 12.4], "range": [0.2, 0.2, 0.1], "range_without_RPBE": [0.0, 0.1, 0.0]}}, "backward": {"rev-vdW-DF2_zero_point_change_to_the_top_eV": -0.02, "rev-vdW-DF2_prefactor_over_the_top_at_300_°C_per_s": "5.1e+12", "log10_rate_constant_per_s": {"rev-vdW-DF2": [2.3, 4.2, 5.5], "r²SCAN+rVV10": [1.6, 3.6, 4.9], "optB88-vdW": [2.7, 4.4, 5.7], "RPBE": [2.9, 4.7, 5.9], "range": [1.3, 1.1, 1.0], "range_without_RPBE": [1.1, 0.8, 0.8]}}, "from_the_gas": {"about": "Of an ideal gas that is trapped at every collision, and then either leaves or takes this step, on 15 sites a nm².", "collisions_per_site_and_s_at_10_Pa": [7500.0, 6800.0, 6300.0], "log10_chance_per_collision": {"rev-vdW-DF2": [0.0, 0.0, 0.0], "r²SCAN+rVV10": [0.0, 0.0, 0.0], "optB88-vdW": [0.0, 0.0, 0.0], "RPBE": [-1.3, -1.6, -1.8], "range": [1.3, 1.6, 1.8], "range_without_RPBE": [0.0, 0.0, 0.0]}}}, "in_rev-vdW-DF2": {"apart": {"BCl3*": "Cl to 1 Ru (×3); B to 3 Ru", "Cl*": "Cl to 3 Ru", "BCl2*": "Cl to 1 Ru (×2); B to 3 Ru"}, "along_the_path": {"before": {"eV_against_the_top_on_the_structures_mesh": -0.04, "parting_B2–Cl4_Å": 1.92, "bonded": "Cl to 1 Ru (×3); B to 3 Ru"}, "top": {"eV_against_the_top_on_the_structures_mesh": 0.0, "parting_B2–Cl4_Å": 2.13, "bonded": "Cl to 1 Ru (×3); B to 3 Ru"}, "after": {"eV_against_the_top_on_the_structures_mesh": -0.9, "parting_B2–Cl4_Å": 3.23, "bonded": "Cl to 1 Ru (×2); B to 3 Ru; Cl to 3 Ru"}}, "at_the_top": {"bonds_to_the_slab_Å": {"Cl1–Ru(s)": [2.46], "B2–Ru(s)": [2.2, 2.34, 2.35], "Cl3–Ru(s)": [2.46], "Cl4–Ru(s)": [2.4]}, "own_bonds_Å": {"Cl1–B2": 1.9, "B2–Cl3": 1.89, "B2–Cl4": 2.13}, "bader_charge_e": -0.57, "bader_charges_e": {"Cl1": -0.56, "B2": 0.99, "Cl3": -0.56, "Cl4": -0.45}, "work_function_eV": {"clean": 5.3, "with_it": 5.06}, "d_band_centre_of_the_bonded_atoms_when_clean_eV": -1.46, "largest_move_of_a_slab_atom_Å": 0.11, "wavenumbers_cm-1": "164i 47 55 93 171 194 197 218 260 305 525 557", "structure_Å": "Cl1 0.00 0.00 2.51; B2 -1.43 0.94 1.69; Cl3 -1.53 2.64 2.51; Cl4 -3.16 -0.06 2.44; Ru(s) 0.08 0.20 0.06; Ru(s) -2.74 0.19 0.09; Ru(s) -1.32 2.63 0.06"}}, "notes": ["No barrier was sought between the gas and its adsorbed state."], "run_times": ["a search for a fragment's poses with the learned potential PET-MAD (68 atoms): 322 s on 16 vCPUs (AMD EPYC).", "a search for a step's saddles with the learned potential PET-MAD (68 atoms): 290 s on 16 vCPUs (AMD EPYC).", "rev-vdW-DF2 search for a saddle and its ends in our DFT code, with the learned potential PET-MAD choosing the steps (68 atoms): 464 s on 16 vCPUs (Intel Xeon).", "rev-vdW-DF2 relaxation of a slab in our DFT code (64 atoms): 29 s on 16 vCPUs (AMD EPYC).", "rev-vdW-DF2 single point on a slab in our DFT code, with a search for lower electronic states, 3 runs (64 to 68 atoms): 16 to 310 s each on 16 vCPUs (AMD EPYC).", "r²SCAN+rVV10 single point on a slab in our DFT code, with a search for lower electronic states, 2 runs (64 to 68 atoms): 130 to 203 s each on 16 vCPUs (AMD EPYC, Intel Xeon).", "optB88-vdW single point on a slab in our DFT code, with a search for lower electronic states, 2 runs (64 to 68 atoms): 32 to 112 s each on 16 vCPUs (AMD EPYC, Intel Xeon).", "RPBE single point on a slab in our DFT code, with a search for lower electronic states, 2 runs (64 to 68 atoms): 24 to 51 s each on 16 vCPUs (AMD EPYC).", "searches for saddles and their ends with a learned potential, and not DFT (68 atoms): 18 s on one shared H100.", "rev-vdW-DF2 force constants of an adsorbate by finite differences in our DFT code (68 atoms): 385 s on 16 vCPUs (Intel Xeon)."]}